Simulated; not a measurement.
{"formula": "CrTi2F9", "space_group": "C2", "property": "lattice thermal conductivity", "of": {"temperature_K": 300}, "method": {"name": "harmonic phonons by finite displacements in r²SCAN+U", "program": "Our DFT code for the forces and phonopy 4.13 for the interpolation, with our own scripts for the force constants and sums", "known_error": "In our tests of r²SCAN, 11 of 136 crystals with a measured structure had an imaginary mode, and in 7 crystals whose lowest mode was at 20i to 73i cm⁻¹, VASP's lay within 9 cm⁻¹ of it."}, "notes": ["Wavevectors q are in the reciprocal axes of the conventional cell.", "The remaining notes are on the crystal's structure and ground state.", "In our tests on five chlorides and bromides, the gap in r²SCAN with a U was up to 1.5 eV too narrow. We have tested no fluoride, whose gap may be several eV too narrow.", "r²SCAN+U can choose the wrong magnetic order, or give one to a crystal that really has none.", "With a U, an order of the d orbitals can distort a crystal far more than it really does."], "caution": "Some of these results are doubtful; see the notes after them.", "values": {"conductivity_W_per_m_K": null}, "structure": {"cell": {"a": 9.56, "b": 5.506, "c": 6.759, "beta": 90.37}, "sites": [["Cr", "2a", 0, 0, 0], ["Ti", "4c", 0.1666, 0.5024, 0.3289], ["F", "2b", 0, 0.5088, 0.5], ["F", "4c", 0.0829, 0.2409, 0.1624], ["F", "4c", 0.0842, 0.7491, 0.1613], ["F", "4c", 0.1611, 0.997, 0.8375], ["F", "4c", 0.2499, 0.2683, 0.502]], "relaxed_in": "r²SCAN+U (U = 1 eV on Cr and 1.4 eV on Ti)", "starting_structure": "a calculated one, made by putting other elements into a structure from the Materials Project or the Crystallography Open Database and relaxing it with the learned potential PET-OMat"}, "ground_state": {"method": "r²SCAN+U", "program": "our DFT code", "energy_above_hull_meV_per_atom": 13, "magnetic_order": "ferrimagnetic"}, "notes_on_the_results": {"notes": ["No conductivity was calculated, since the Boltzmann equation needs every phonon to be real.", "There are imaginary modes at 3 of the 6 wavevectors that were calculated. The lowest calculated mode is 51i cm⁻¹ at q = (0, 0, 1/2). It has 100% of its kinetic energy on F. F moves furthest. So the crystal would distort at 0 K, unless zero-point motion prevents it. Heat can make such a structure stable, which harmonic phonons can't show.", "Its d or f orbitals are ordered, and how its modes split depends on which of their states the search found.", "The remaining notes are on the crystal's structure and ground state.", "The crystal's relaxation began in space group P-3m1 with 12 atoms in the primitive cell, and didn't keep that symmetry."]}, "run_times": {"this_property": ["Our DFT code, r²SCAN+U single point, 166 runs (spin-polarised): from 18 s (12 atoms, 144 k-points) to 1.7 min (24 atoms, 72 k-points) on 16 vCPUs, summing to 3.0 h.", "Our DFT code, PBEsol+U single point, 4 runs (12 atoms, spin-polarised): from 9 s (36 k-points, light settings) to 20 s (48 k-points) on 4 vCPUs (AMD EPYC), summing to 57 s.", "Our DFT code, PBEsol+U search for the lowest filling of the orbitals, 2 runs (12 atoms, 18 k-points, spin-polarised, light settings): 9 to 37 s each on 4 vCPUs (AMD EPYC).", "Our DFT code, PBEsol+U relaxation (12 atoms, 48 k-points, spin-polarised, 9 steps): 43 s on 4 vCPUs (AMD EPYC).", "Our DFT code, PBEsol+U relaxation (12 atoms, 240 k-points, spin-polarised, 2 steps): 18 s on 16 vCPUs (AMD EPYC).", "Our DFT code, PBEsol+U single point with band energies, 2 runs (12 atoms, 240 k-points, spin-polarised): 16 s (bands at 17 k-points) and 20 s (bands at 87 k-points) on 16 vCPUs (AMD EPYC).", "Our DFT code, PBEsol+U DFPT permittivity and Born charges with their ground state (12 atoms, 90 k-points, spin-polarised): 2.5 min on 16 vCPUs (AMD EPYC).", "phonopy, phonon spectrum and thermal properties from given force constants (12 atoms): 6 s on 4 vCPUs (AMD EPYC).", "phonopy, phonon density of states from given force constants (12 atoms): 4 s on 4 vCPUs (AMD EPYC).", "Together these used 49 vCPU-hours."]}}